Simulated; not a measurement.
{"formula": "VCl2F2", "space_group": "P2/c", "property": "orbital make-up of the electronic states", "method": {"name": "r²SCAN+U+rVV10 (U = 1 eV on V), with Löwdin's projections of the states", "program": "our DFT code", "known_error": "In our tests on eleven compounds of Cr to Ni, VASP's U, which acts on other orbitals than our DFT code's, gave the d states 1 to 9 points more of the valence edge, in one made the lowest empty state another band's, and moved the d states' centre up by up to 0.4 eV and the anion's p down by up to 0.6 in the five where those were compared, while another choice of orbitals often changes a share by 10 to 60% of itself."}, "notes": ["Our DFT code projects the states on free atoms' orbitals, made orthogonal by Löwdin's method, and our own script averages over energy, so counts and shares are approximate.", "A shell's centre is the mean energy of the middle 80% of its filled states, over all its element's atoms, and its marks are the means around their 10% and 90% points. Its count includes its share of the bonds, so a formally empty shell has one too.", "What a shell has below the lowest energy that is counted, as in the 2s bands of N, O and F, is left out, so its count can be short.", "Energies are from the valence-band top, and states are counted down to −12 eV. A shell may have gaps between its marks, so its centre is a mean and needn't be a level. Weight in a distant band can pull a mark far out, and the centre too.", "The U lowers the filled states of the shell that it acts on and raises the empty ones, so these figures depend on its size.", "The shares of the highest filled and the lowest empty state are means over any states that are degenerate with them. Those within 0.3 eV can differ, since a flatter band nearby can outweigh that state.", "The rest of the states lies in shells that aren't named, such as most elements' outer s, or in no orbital, as between the atoms. Most metals' empty p shells aren't projected on, so their neighbours' counts and shares take in part of that weight.", "The remaining notes are on the crystal's structure and ground state.", "In our tests on five chlorides and bromides, the gap in r²SCAN with a U was up to 1.5 eV too narrow. We have tested no fluoride, whose gap may be several eV too narrow.", "r²SCAN+U+rVV10 can choose the wrong magnetic order, or give one to a crystal that really has none.", "A U can give moments to a compound with one d electron that really has none, as it does the metal SrVO₃, and VO₂, whose ions really pair."], "caution": "The crystal's structure or ground state is in some doubt; see the notes after the results.", "structure": {"cell": {"a": 5.316, "b": 7.461, "c": 4.844, "beta": 99.19}, "sites": [["V", "2e", 0, 0.1352, 0.25], ["Cl", "4g", 0.2615, 0.3267, 0.4678], ["F", "4g", 0.1896, 0.0717, 0.9664]], "relaxed_in": "r²SCAN+U+rVV10 (U = 1 eV on V)", "starting_structure": "a calculated one, made by putting other elements into a structure from the Materials Project or the Crystallography Open Database and relaxing it with the learned potential PET-OMat"}, "values": {"filled_shells": {"V 3d": {"electrons_per_atom": 3.0, "centre_eV": -3.42, "lower_mark_eV": -6.4, "upper_mark_eV": -0.3}, "Cl 3p": {"electrons_per_atom": 5.2, "centre_eV": -2.43, "lower_mark_eV": -3.9, "upper_mark_eV": -1.2}, "F 2p": {"electrons_per_atom": 5.5, "centre_eV": -5.18, "lower_mark_eV": -6.5, "upper_mark_eV": -3.5}}, "shares_within_0.3_eV_of_the_valence_band_top_percent": {"V 3d": 50, "Cl 3p": 43, "F 2p": 6, "the rest": 1}, "shares_within_0.3_eV_of_the_conduction_band_bottom_percent": {"V 3d": 73, "Cl 3p": 20, "F 2p": 5, "the rest": 2}, "shares_of_the_highest_filled_state_percent": {"Cl 3p": 49, "V 3d": 44, "F 2p": 7, "the rest": 1}, "shares_of_the_lowest_empty_state_percent": {"V 3d": 76, "Cl 3p": 17, "F 2p": 4, "the rest": 2}, "other_spins_edge_below_the_valence_band_top_eV": 1.08, "other_spins_edge_above_the_conduction_band_bottom_eV": 0.9, "top_and_bottom_have_opposite_spins": false}, "ground_state": {"method": "r²SCAN+U+rVV10", "program": "our DFT code", "energy_above_hull_meV_per_atom": 33, "magnetic_order": "ferromagnetic", "kind_of_order_is_decided_in_this_method": false}, "notes_on_the_results": {"notes": ["The remaining notes are on the crystal's structure and ground state.", "The magnetic order is undecided, since the lowest states are too close to rank with confidence.", "The gap depends on the order: in r²SCAN+U+rVV10 and on the same k-points, another state, with opposed spins and no net moment, has a gap that is 0.07 eV wider.", "The electrons with a U may settle in several states, and this is the lowest that a search found in this cell."]}, "run_times": {"this_property": ["Our DFT code, r²SCAN+U+rVV10 single point with density of states (10 atoms, 144 k-points, 1,056-point k-mesh for the density of states, spin-polarised): 57 s on 16 vCPUs (Intel Xeon)."]}}